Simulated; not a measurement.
{"material": "P6₃/mmc Zr(0001) on P4₂/mnm TaO₂(100)", "family": "joints between two conductors", "design": {"substrate": "TaO2", "film": "Zr", "fit": 1}, "method": "One abrupt interface between two stoichiometric slabs in vacuum, at 0 K, with the film strained to the substrate. Indices are on the axes of each space group's standard setting. Each crystal was relaxed beforehand in r²SCAN+rVV10 in VASP. The learned potential PET-MAD ranked its faces and endings, and with D3 chose the arrangement, and but for magnetic metals and some other magnets set the film's thinning and inner displacements and each slab's far face, which DFT holds as they are. r²SCAN+rVV10 in our DFT code (PAW, 480 eV, dipole correction) relaxed up to 6 Å on each side of the interface, and the same atoms of each slab alone, for up to three pairs of endings. The values are those of the pair with the highest work of separation less the cost of its two cuts, which is the potential's less what the bare slabs gain in DFT.", "check_against_measurements": {"summary": "The works were compared with published values for 30 pairs. The 6 pairs of solid elements, whose values rest on estimated surface energies, were 0.27 J/m² off (root mean square), but the 24 of a metal on a carbide, nitride or boride, mostly measured as liquid drops and then raised by 28% (the median by which the solid metals' calculated surface energies exceed their liquids' measured surface tensions), were 1.3 J/m² too high on average, and their differences hardly beat predicting none (1.15 against 1.26 J/m²). The work functions of 41 faces, nearly all of elements, were 0.31 eV off, and 0.11 eV too low on average. Works between other compounds, and the distance, are unchecked. About a fifth of the library was added after this comparison: most of its magnets, ordered alloys and semimetals, every crystal of over 24 atoms, and those with Pr, Nd or a noble gas.", "properties": {"work of separation": {"bar": "missed, with an error in a change of 1.18 J/m², against a bar of 0.45 and 1.44 for predicting no change", "least_change_taken_as_resolved": "1.45 J/m²"}, "contact potential": {"bar": "missed, with an error in a change of 0.41 eV, against a bar of 0.30 and 0.82 for predicting no change", "least_change_taken_as_resolved": "0.45 eV"}}}, "warnings": ["Nothing tests how far the two crystals would react in time, or whether this interface could be grown. Other faces, endings or oxygen contents can give very different values."], "substrate": {"formula": "TaO2", "space_group": "P4_2/mnm", "lattice_lengths_A": [4.948, 4.948, 2.853], "face": "(100)", "cells_in_the_ending": 1, "outer_planes_before_relaxing": "O, Ta at 1.1 Å, O at 2.1 Å, O at 2.5 Å", "on_the_relaxed_bare_face": "each element's outermost atom lies at a depth of 0.0 Å for O and 1.0 Å for Ta", "bare_work_function_eV": 4.35}, "film": {"formula": "Zr", "space_group": "P6_3/mmc", "lattice_lengths_A": [3.236, 3.236, 5.14], "face": "(0001)", "cells_in_the_ending": 1, "outer_planes_before_relaxing": "Zr, Zr at 2.6 Å", "note": "The lattice lengths are the unstrained crystal's, and the bare levels the strained film's.", "bare_work_function_eV": 4.36}, "fit": "3 cells of Zr(0001) on 2 of TaO₂(100), with [01-10] along [001], in 28.2 Å² and 45 atoms; the film is strained by +1.9% and +1.8% in the plane and −1.1% along its normal", "values": {"work_of_separation_J_per_m2": 2.75, "shortest_distance_across_A": 1.99, "contact_potential_eV": 0.01}, "standard_errors": {}, "definitions": {"work_of_separation_J_per_m2": "The energy to part the interface into two relaxed slabs, with the film still strained.", "shortest_distance_across_A": "The shortest distance between an atom of the substrate and one of the film.", "contact_potential_eV": "The film's work function less the substrate's, on the bare faces that join."}, "search": ["the learned potential PET-MAD, with D3's dispersion, relaxed 32 placings, and has a work of separation of 2.72 J/m² for this one", "TaO₂ ends, before relaxing and in one cell of its face, in O, Ta at 1.1 Å, O at 2.1 Å, O at 2.5 Å", "Zr ends, before relaxing and in one cell of its face, in Zr, Zr at 2.6 Å"], "other_endings": [], "bonding": "shortest distance across 1.99 Å (Zr–O, the film's atom first); contacts within 1.17 times their covalent radii and 0.7 Å of both atoms' shortest: Zr–O 10.6 per nm² at 1.99–2.29 Å, Zr–Ta 3.5 per nm² at 2.96 Å", "structure": {"cell_A": [[-5.707, 0.0, 0.0], [-2.853, -4.948, 0.0], [0.0, 0.0, 38.4]], "symbols": "O Ta O O Ta O O Ta O O Ta O O Ta O O Ta O O Ta O O Ta O O Ta O O Ta O Zr Zr Zr Zr Zr Zr Zr Zr Zr Zr Zr Zr Zr Zr Zr", "substrate_atoms": 30, "positions_from_the_learned_potential_A": [[-4.28, -4.56, 7.39], [-2.85, -0.05, 8.63], [-4.28, -1.33, 9.32], [-5.71, -3.67, 9.98], [-4.28, -2.49, 11.0], [-5.71, -1.33, 11.97], [-4.28, -3.85, 12.43], [-2.85, 0.0, 13.47], [-4.29, -1.14, 14.42], [-5.73, -3.57, 14.88], [-4.34, -2.48, 15.93], [-5.67, -1.32, 16.89], [-4.29, -3.83, 17.41], [-5.73, -4.94, 18.43], [-4.25, -1.27, 19.37], [-7.13, -4.56, 7.39], [-5.7, -0.05, 8.63], [-1.42, -1.33, 9.32], [-2.86, -3.67, 9.98], [-7.13, -2.49, 11.0], [-2.86, -1.33, 11.97], [-7.14, -3.85, 12.43], [0.0, 0.0, 13.47], [-1.43, -1.11, 14.45], [-2.84, -3.53, 14.91], [-7.08, -2.46, 15.96], [-2.89, -1.39, 16.83], [-7.14, -3.85, 17.37], [-2.85, -4.91, 18.46], [-1.43, -1.32, 18.97], [-1.55, -1.26, 31.01], [-5.34, -4.55, 28.61], [-1.54, -1.24, 26.02], [-5.3, -4.49, 23.5], [-1.49, -1.13, 20.96], [-7.26, -4.55, 31.01], [-2.49, -2.9, 28.61], [-7.25, -4.54, 26.02], [-2.58, -2.88, 23.43], [-7.2, -4.6, 21.04], [-4.4, -2.91, 31.01], [-5.34, -1.25, 28.61], [-4.39, -2.89, 26.02], [-5.32, -1.33, 23.46], [-4.37, -2.97, 20.62]], "relaxed_positions_A": [[-4.28, -4.56, 7.39], [-2.85, -0.05, 8.63], [-4.28, -1.33, 9.32], [-5.71, -3.67, 9.98], [-4.28, -2.49, 11.0], [-5.71, -1.33, 11.97], [-4.28, -3.85, 12.43], [-2.85, 0.0, 13.47], [-4.29, -1.14, 14.43], [-5.76, -3.53, 14.88], [-4.28, -2.52, 15.93], [-5.66, -1.47, 16.92], [-4.27, -3.96, 17.25], [-5.73, -4.9, 18.48], [-4.2, -1.32, 19.37], [-7.13, -4.56, 7.39], [-5.7, -0.05, 8.63], [-1.42, -1.33, 9.32], [-2.86, -3.67, 9.98], [-7.13, -2.49, 11.0], [-2.86, -1.33, 11.97], [-7.14, -3.85, 12.43], [0.0, 0.0, 13.47], [-1.42, -1.07, 14.52], [-2.8, -3.52, 14.87], [-7.14, -2.48, 15.98], [-2.91, -1.41, 16.85], [-7.16, -3.91, 17.34], [-2.87, -4.94, 18.46], [-1.47, -1.35, 18.92], [-1.58, -1.45, 30.95], [-5.37, -4.75, 28.55], [-1.56, -1.44, 25.96], [-5.28, -4.69, 23.45], [-1.45, -1.49, 20.91], [-7.28, -4.75, 30.95], [-2.51, -3.1, 28.55], [-7.27, -4.74, 25.96], [-2.63, -3.03, 23.44], [-7.24, -4.77, 21.09], [-4.43, -3.1, 30.95], [-5.37, -1.45, 28.55], [-4.42, -3.09, 25.96], [-5.37, -1.56, 23.44], [-4.38, -3.07, 20.68]], "largest_force_eV_per_A": 0.074}, "run_times": ["structure search with the learned potential PET-MAD and D3 (45 atoms): 88 s on 16 vCPUs (AMD EPYC).", "r²SCAN+rVV10 relaxation of a slab in our DFT code, 2 runs (30 to 45 atoms): 95 to 273 s each on 16 vCPUs (AMD EPYC).", "r²SCAN+rVV10 single point of a slab in our DFT code, 2 runs (30 to 45 atoms): 47 to 102 s each on 16 vCPUs (AMD EPYC).", "r²SCAN+rVV10 relaxation of a slab in our DFT code (15 atoms): 36 s on 16 vCPUs (AMD EPYC).", "r²SCAN+rVV10 single point of a slab in our DFT code (15 atoms): 24 s on 16 vCPUs (AMD EPYC)."]}